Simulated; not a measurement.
{"formula": "Th2(BO4)(PO4)", "space_group": "P2_1/c", "property": "effective masses", "method": {"name": "r²SCAN without spin–orbit coupling or phonons, as the bare bands' conductivity masses, averaged over each edge's carriers at 300 K", "program": "The DFT code and BoltzTraP2 26.3.1"}, "notes": ["A carrier's mass is the harmonic mean over directions.", "The distance to the next band is the least at one k-point, among the states within 0.1 eV of the edge.", "A density-of-states mass gives the effective density of states at 300 K, and can lie under the conductivity mass where a band isn't parabolic.", "Values are capped at 50 mₑ. A heavier mass is only rough, and the interpolation's noise can make it far too light.", "In reality an actinide's 5f bands are much changed by spin–orbit coupling and by correlation, which are left out, so the figures for any edge that is made of them are only a rough guide.", "Coordinates of k are in the reciprocal axes of the conventional cell.", "The remaining notes are on the crystal's structure and ground state.", "The gap in r²SCAN is typically 20 to 30% too narrow, by our tests."], "caution": "Some of these results are doubtful; see the notes after them.", "values": {"electron_mass_mₑ": 37, "electron_masses_by_direction_mₑ": {"along b": 20, "at 4° from [101]": 46, "at 6° from [10−1]": "over 50"}, "electron_density_of_states_mass_mₑ": 33, "effective_density_of_conduction_states_at_300_K_per_cm3": 4.7e+21, "conduction_bottom_at": "near k = (0.32, 0.46, −0.26)", "distance_to_the_next_conduction_band_eV": 0.0, "hole_mass_mₑ": 7.4, "hole_masses_by_direction_mₑ": {"along c": 4.3, "along b": 6.6, "normal to the bc plane": 50}, "hole_density_of_states_mass_mₑ": 7.7, "effective_density_of_valence_states_at_300_K_per_cm3": 5.4e+20, "valence_top_at": "near k = (0.35, 0.04, −0.07)", "distance_to_the_next_valence_band_eV": 0.0}, "structure": {"cell": {"a": 8.522, "b": 7.947, "c": 8.269, "beta": 103.49}, "sites": [["Th", "4e", 0.186, 0.1943, 0.0453], ["Th", "4e", 0.2393, 0.6835, 0.9231], ["B", "4e", 0.0317, 0.5586, 0.2165], ["P", "4e", 0.4559, 0.0452, 0.7829], ["O", "4e", 0.0553, 0.1065, 0.6511], ["O", "4e", 0.089, 0.5627, 0.4005], ["O", "4e", 0.1101, 0.6999, 0.1511], ["O", "4e", 0.144, 0.0877, 0.3222], ["O", "4e", 0.3591, 0.5754, 0.6754], ["O", "4e", 0.366, 0.19, 0.844], ["O", "4e", 0.3878, 0.0457, 0.5924], ["O", "4e", 0.4304, 0.6253, 0.3563]], "relaxed_in": "r²SCAN", "starting_structure": "a measured one from the Crystallography Open Database"}, "ground_state": {"method": "r²SCAN", "program": "dft", "energy_above_hull_meV_per_atom": 0, "magnetic_order": "none"}, "notes_on_the_results": {"notes": ["Electrons, whose edge lies at a point near k = (0.32, 0.46, −0.26): 20.4 mₑ along b, 46.3 at 4° from [101] and 88 at 6° from [10−1], with a harmonic mean of 36.6. Their density-of-states mass, with all bands and valleys, is 32.6 mₑ. At the edge's own wavevector, the next band lies 0.01 eV higher. Among the states within 0.1 eV of the edge, that vertical distance falls to zero.", "HSE06 puts the conduction bottom at Γ, so the electrons' masses may differ from these.", "HSE06 puts the valence top at Γ, so the holes' masses may differ from these."], "on_the_method": {"known_error": "We have no test on bands as narrow as its electrons' and holes', whose masses depend strongly on the functional, and whose real carriers often hop as small polarons."}}, "run_times": {"this_property": ["r²SCAN single point with band energies, 6 runs (48 atoms, 3×3×3 k-mesh): from 11 s (bands at 2 k-points) to 1.9 min (bands at 320 k-points) on 16 vCPUs (AMD EPYC), summing to 5.3 min.", "BoltzTraP2, band interpolation and Boltzmann transport (48 atoms, 38 bands, 430 irreducible k-points): 13 s on 4 vCPUs (AMD EPYC).", "Together these used 86 vCPU-minutes."]}}